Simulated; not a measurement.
{"formula": "C12H13CsO9", "space_group": "P-1", "property": "band gap", "method": {"name": "HSE06, without phonons or spin–orbit coupling, but for the values that name the coupling", "program": "dft", "known_error": "In our tests on crystals other than halides to which it gave 4 to 6 eV, HSE06 missed 14 measured band gaps by 0.4 eV on average, nearly always too narrow, and 28 edges of absorption by as much, either way."}, "notes": ["HSE06's band edges were sought on its k-mesh, at points where the ground state's bands lie at or near their edges, and where its own levels pointed to a narrower gap. So a place that symmetry doesn't fix is usually taken from those bands, and is only rough.", "Coordinates of k are in the reciprocal axes of the conventional cell."], "values": {"band_gap_eV": 5.57, "gap_type": "indirect", "valence_top_at": "Γ", "conduction_bottom_at": "zone-boundary point k = (0.5, −0.5, 0)", "least_direct_gap_eV": 5.61, "least_direct_gap_at": "near k = (−0.33, 0.08, 0.25)", "band_gap_with_spin_orbit_eV": 5.57}, "structure": {"cell": {"a": 8.048, "b": 9.612, "c": 9.791, "alpha": 117.1, "beta": 93.95, "gamma": 98.92}, "sites": [["Cs", "2i", 0.2334, 0.0471, 0.3134], ["H", "2i", 0.005, 0.439, 0.8077], ["H", "2i", 0.0154, 0.4096, 0.5406], ["H", "2i", 0.0756, 0.8132, 0.4365], ["H", "2i", 0.1588, 0.1408, 0.9889], ["H", "2i", 0.1741, 0.6907, 0.0278], ["H", "2i", 0.235, 0.8328, 0.5547], ["H", "2i", 0.2529, 0.6608, 0.3249], ["H", "2i", 0.2809, 0.4674, 0.9588], ["H", "2i", 0.2912, 0.5441, 0.5017], ["H", "2i", 0.3431, 0.086, 0.771], ["H", "2i", 0.4204, 0.8095, 0.9927], ["H", "2i", 0.4736, 0.4087, 0.0739], ["H", "2i", 0.5176, 0.695, 0.7335], ["C", "2i", 0.0081, 0.7509, 0.8951], ["C", "2i", 0.1235, 0.4987, 0.7927], ["C", "2i", 0.1238, 0.4774, 0.6316], ["C", "2i", 0.1591, 0.6803, 0.9114], ["C", "2i", 0.2442, 0.2554, 0.7533], ["C", "2i", 0.2685, 0.5485, 0.6111], ["C", "2i", 0.2727, 0.4358, 0.8356], ["C", "2i", 0.3113, 0.9119, 0.8723], ["C", "2i", 0.3285, 0.7632, 0.8863], ["C", "2i", 0.4008, 0.6375, 0.7534], ["C", "2i", 0.4432, 0.5203, 0.8144], ["C", "2i", 0.4625, 0.5944, 0.2971], ["O", "2i", 0.0394, 0.2397, 0.2206], ["O", "2i", 0.0675, 0.1998, 0.9798], ["O", "2i", 0.1208, 0.1643, 0.6556], ["O", "2i", 0.1956, 0.8085, 0.448], ["O", "2i", 0.2724, 0.0218, 0.9899], ["O", "2i", 0.3011, 0.5742, 0.2411], ["O", "2i", 0.3424, 0.9214, 0.7513], ["O", "2i", 0.3665, 0.2074, 0.8052], ["O", "2i", 0.4734, 0.3052, 0.5709]], "relaxed_in": "r²SCAN+rVV10", "starting_structure": "a measured one from the Crystallography Open Database"}, "ground_state": {"method": "r²SCAN+rVV10", "program": "dft", "energy_above_hull_meV_per_atom": 151, "band_gap_eV": 4.52, "magnetic_order": "none"}, "notes_on_the_results": {"notes": ["Spin–orbit coupling doesn't change the gap in r²SCAN on this structure, and so is taken not to change HSE06's."]}, "run_times": {"this_property": ["HSE06 single point with band energies (70 atoms, 8 k-points, bands at 5 k-points): 32 s on 32 vCPUs (AMD EPYC).", "r²SCAN single point, 2 runs (70 atoms): 9 s (18 k-points) and 22 s (64 k-points) on 16 vCPUs (AMD EPYC).", "r²SCAN single point with band energies, 3 runs (70 atoms, 18 k-points): from 13 s (bands at 15 k-points) to 32 s (bands at 76 k-points) on 16 vCPUs (AMD EPYC), summing to 72 s.", "r²SCAN+SOC single point with band energies (70 atoms, 18 k-points, with a search for the band edges over many further k-points): 39 s on 16 vCPUs (AMD EPYC).", "Together these used 55 vCPU-minutes.", "Of these, the runs added for a study of the band edges with spin–orbit coupling (methods run: r²SCAN, r²SCAN+SOC) used 38 vCPU-minutes.", "A calculation may also rest on runs that weren't added for it."]}}